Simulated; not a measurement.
{"property": "capture of carriers at a defect's level", "host": "Hf₀.₅Zr₀.₅O₂ in hafnia's polar orthorhombic form, with Hf and Zr in alternate (001) planes", "formula": "HfZrO4", "space_group": "Pc", "defect": "La on a site of Hf next to a vacancy of O", "symbol": "La_Hf–v_O", "level": "(-1/-2)", "lies_on": "site 2 of O's 4 kinds (2 Hf and 1 Zr at a mean 2.11 Å in the crystal)", "series": ["Capture at the levels of La_Hf–v_O in Hf₀.₅Zr₀.₅O₂ in hafnia's polar orthorhombic form, with Hf and Zr in alternate (001) planes", "Capture at the (-1/-2) level of La_Hf in Hf₀.₅Zr₀.₅O₂ in hafnia's polar orthorhombic form, with Hf and Zr in alternate (001) planes, alone and with a neighbouring defect", "Capture at the (-1/-2) level of v_O in Hf₀.₅Zr₀.₅O₂ in hafnia's polar orthorhombic form, with Hf and Zr in alternate (001) planes, alone and with a neighbouring defect"], "method": "Every value is calculated by DFT, and not measured, in our plane-wave PAW DFT code. Each is under its method's name: the screened hybrid HSE06; DD-r²SCAN, which is r²SCAN with a share of 1/ε∞ = 0.205 of unscreened exact exchange; the middle-range hybrid HISS; or plain r²SCAN, whose gap is too narrow. The cell has 144 sites, on r²SCAN's lattice, with one mean-value k-point and smooth cutoffs centred on 510 eV (HSE06 and HISS) and 540 eV (DD-r²SCAN and r²SCAN). Each charge's start came from a search of many sites, shapes and spins in r²SCAN and HSE06, on an earlier build. HSE06 relaxed those starts. To find two states that a downhill path joins, one charge's structure is then given the other charge and relaxed. Each method relaxed both states at those spins, and followed each along the line through the minima, with closed shells kept unpolarised. Lower electronic states were searched for at both minima's structures, and not at the other points. The points take a looser SCF tolerance than the default, which moved a test's energy by under 0.2 meV. Where the carrier leaves its orbital on the defect, the difference of the two curves is extended as a straight line. Levels have Kumagai and Oba's correction (Phys. Rev. B 89, 195205), and count from that method's own band edges. The ions beyond the cell are added, as a second vibration that a point charge displaces, to the relaxation energies, Huang–Rhys factors, light, barriers and cross-sections. Cross-sections follow Alkauskas, Yan and Van de Walle (Phys. Rev. B 90, 075202), on each method's anharmonic curves. All take HSE06's electron–phonon coupling with the bands within 26 meV of the edge, uncorrected for the cell's charge, and a point charge's Sommerfeld factor at HSE06's harmonic mean mass. That analysis is by our own code. There is no spin–orbit coupling, dispersion term, vibrational entropy or narrowing of the gap by vibrations.", "lab_check": {"result": "This kind missed most of the marks that were set before it was compared with measurements. Only its levels passed. The figures are HSE06's, mostly for Si, Ge and GaN, and no gate oxide or silicon nitride was checked.", "levels": "Passed in HSE06 and DD-r²SCAN, and missed in the other two. 55 of 57 were found, and missed by 0.13 eV on average (10% of the gap), and by up to 0.67. DD-r²SCAN's missed by 0.13, HISS's by 0.18 and r²SCAN's by 0.28. Differences within a host missed by 0.14 eV, which is 90% of their mean size, though those over 0.2 eV had the right sign in 93% of pairs. The only three in oxides (Ga₂O₃ and ZnO) were all about 0.4 eV too shallow (34 to 71% of their depth). HSE06's gaps of GaN and AlN are 8% too narrow, and the other hybrids' 5 to 16% too wide. Oxides' gaps may be further off.", "relaxation_energies": "Missed. 20 were too large by 0.17 eV on average (53% of the measured mean), as an offset and not a factor, and the other hybrids' were larger still. In GaN about 0.07 eV of that comes from how the measured ones are defined. Changes within a host were good to 28%, and those over 0.1 eV had the right sign in 96% of pairs. Ten phonon energies were 37% too low, largely as they leave out the ions beyond the cell.", "light": "Missed. All 16 energies were too low, by 0.45 eV on average (17%; DD-r²SCAN's missed by 12% and HISS's by 11%) and by up to 1.3 in ZnO, though changes over 0.2 eV within a host all had the right sign. Ten widths in GaN were within 11% on average, but their order was unreliable.", "cross_sections": "Missed badly. 30 of 44 got a value. The 16 that release under three times their relaxation energy were off by a median factor of 10, and by up to 10⁵. The other 14 were off by a median factor of about 6,000, and by up to 10¹⁰ or more, nearly all too low, as were all 7 at attractive centres.", "barriers": "Missed. The cross-sections' own had a value for only 11, which missed by 0.02 eV on average, or as much as their size. Of the 16 classical barriers on the curves, 8 were under 0.1 eV, and the rest were 0.12 to 2.3 eV. So a high barrier or a small cross-section here doesn't show that the real capture is slow."}, "known_error": "A random sample, of 69 levels of 25 defects, was repeated in HSE06 in a cell about twice as large, at one k-point. In gaps over 2 eV the levels moved by 0.3% of the gap on average, the relaxation energies by 1.5% of their mean and the barriers by 5% of theirs. In narrower gaps those were 1.3%, 7% and 27%, the last mostly in a few cases. Cross-sections typically moved under twofold, but at worst by over 10⁵ (in Ge). By the later, fuller set of those repeats, about one in nine distances between the minima, and one in seven Huang–Rhys factors, moved by 10% or more. Searching 26 crossings in all coordinates changed their barriers by about 20% of their mean, and lowered 5 by over 0.1 eV. In a small cell, VASP's HSE06 repeated 172 sums of the two relaxation energies to 0.3% of their mean in the wider gaps, and to 0.5% in the narrower. In one more it ended in another electronic state, and was 55% higher. A barrier that rests on an extended curve is rough. Searching 61 defects again, with three times the random moves, found a lower state at 7 of their 183 stable charges (4%).", "definitions": "Q is the mass-weighted distance along the straight line from the higher charge's minimum (x = 0) to the lower's (x = 1). A charge's relaxation energy is its energy at the other's structure above its own minimum. Its phonon energy is from the cell's curvature along Q about that minimum, and its Huang–Rhys factor counts the phonons in its relaxation. A barrier on the curves is the least classical energy at which the two states meet, with the carrier at its band's edge. Tunnelling or a crossing off the line can make a real activation energy far lower, and a repulsive centre's field adds to it. Marcus's is (released − λ)²/4λ, for the mean relaxation energy λ, where the two are within twofold. A capture is inverted if it releases more than the final charge's relaxation energy. Light's energies are vertical ones, between the level and that band's edge. They're given where they lie in the gap and both charges keep the carrier on the defect, and don't show that it glows. A width is at half height, for a Gaussian. It takes one vibration along the line for all those in the cell, and so is narrower than they would give wherever soft and stiff ones both take part. A cross-section is for direct capture by many phonons alone, into one final structure, and is the coefficient over √(3kT/m), with the density-of-states mass. It leaves out capture through excited or hydrogen-like states, other vibrations, Auger capture and light, so a real one can be far larger. The carrier is taken to be in its band, though many oxides trap holes by themselves. A host's atom between the sites, with an empty site beside it, has sometimes just swung aside by about 1 Å, with its bonds whole. A small v is a vacancy.", "notes_with_values_in_HSE06_unless_they_name_another_method": ["In this host HSE06 traps a hole with no defect, about 0.35 eV from its band's edge. So a defect binds one only by as much as its level is deeper than that."], "band_gap_eV": {"HSE06": 5.62, "DD-r²SCAN": 6.33, "HISS": 6.49, "r²SCAN": 4.47}, "level_above_valence_band_eV": {"HSE06": 5.19, "DD-r²SCAN": 5.58, "HISS": 5.94, "r²SCAN": 4.32}, "distance_between_the_minima_u½Å": {"HSE06": 2.09, "DD-r²SCAN": 2.12, "HISS": 2.1, "r²SCAN": 1.97}, "longest_move_of_an_atom_Å": {"HSE06": 0.11, "DD-r²SCAN": 0.11, "HISS": 0.12, "r²SCAN": 0.09}, "part_of_each_relaxation_energy_from_ions_beyond_the_cell_eV": 0.29, "states": [{"charge": -1, "net_spin_μB": 0, "structure_in_HSE06": "One La lies on a 7-fold site of Hf, with 7 O at 2.31 to 2.86 Å. A 3-fold site of O is empty, 1.81 Å from the La.", "relaxation_energy_eV": {"HSE06": 0.78, "DD-r²SCAN": 0.82, "HISS": 0.85, "r²SCAN": 0.71}, "phonon_energy_meV": {"HSE06": 31, "DD-r²SCAN": 31, "HISS": 33, "r²SCAN": 30}, "Huang_Rhys_factor": {"HSE06": 20.0, "DD-r²SCAN": 21.0, "HISS": 21.0, "r²SCAN": 18.0}}, {"charge": -2, "net_spin_μB": 1, "structure_in_HSE06": "One La lies 0.30 Å from a 7-fold site of Hf, with 7 O at 2.33 to 2.89 Å. A 3-fold site of O is empty, 1.77 Å from the La.", "relaxation_is_a_rough_one_from_an_extended_curve_in": "r²SCAN", "relaxation_energy_eV": {"HSE06": 0.69, "DD-r²SCAN": 0.74, "HISS": 0.77, "r²SCAN": 0.6}, "phonon_energy_meV": {"HSE06": 29, "DD-r²SCAN": 30, "HISS": 32, "r²SCAN": 28}, "Huang_Rhys_factor": {"HSE06": 17.0, "DD-r²SCAN": 18.0, "HISS": 19.0, "r²SCAN": 15.0}}], "electron_capture": {"reaction": "La_Hf–v_O(-1) + e⁻ → La_Hf–v_O(-2)", "centre": "repulsive", "energy_released_eV": {"HSE06": 0.43, "DD-r²SCAN": 0.75, "HISS": 0.56, "r²SCAN": 0.15}, "barrier_on_the_curves_eV": {"HSE06": 0.03, "DD-r²SCAN": 0.0, "HISS": 0.02}, "Marcus's_barrier_eV": {"HSE06": 0.03, "DD-r²SCAN": 0.0, "HISS": 0.02, "r²SCAN": 0.1}, "absorbed_light_that_frees_the_carrier_eV": {"HSE06": 1.21, "DD-r²SCAN": 1.57, "HISS": 1.41, "r²SCAN": 0.85}, "direct_multiphonon_cross_section_at_300_K_cm²": {"HSE06": 2.5e-18, "DD-r²SCAN": 6.9e-18, "HISS": 3.5e-18, "r²SCAN": 1.5e-19}, "its_range_among_the_hybrids_in_decades": 0.4, "in_HSE06": {"coupling_eV_per_u½Å": 0.0054, "coupling_taken_at": "La_Hf–v_O(-2)", "Sommerfeld_factor_at_300_K": 0.015, "coefficient_at_300_K_cm³_per_s": 2.2e-11, "cross_section_cm²": {"150 K": 7.5e-19, "450 K": 4.2e-18}, "its_activation_energy_near_300_K_eV": 0.04}}, "hole_capture": {"reaction": "La_Hf–v_O(-2) + h⁺ → La_Hf–v_O(-1)", "centre": "attractive", "energy_released_eV": {"HSE06": 5.19, "DD-r²SCAN": 5.58, "HISS": 5.94, "r²SCAN": 4.32}, "barrier_on_the_curves_eV": {"HSE06": "over 2.5", "DD-r²SCAN": "over 2.5", "HISS": "over 2.5", "r²SCAN": "over 2.5"}, "Marcus's_barrier_eV": {"HSE06": "over 2.5", "DD-r²SCAN": "over 2.5", "HISS": "over 2.5", "r²SCAN": "over 2.5"}, "emitted_light_eV": {"HSE06": 4.41, "DD-r²SCAN": 4.76, "HISS": 5.08, "r²SCAN": 3.61}, "its_width_at_0_K_eV": {"HSE06": 0.47, "DD-r²SCAN": 0.48, "HISS": 0.49, "r²SCAN": 0.46}, "absorbed_light_that_frees_the_carrier_eV": {"DD-r²SCAN": 6.32}, "doubts_on_the_cross_section": "In HSE06 the capture releases over three times its relaxation energy, where one vibration gives far too little, and other routes usually take over. The coupling along the line is very weak, as it is where symmetry forbids it, so other vibrations, or a band just past the edge, may carry the capture. An attractive centre often captures much faster through its hydrogen-like states.", "direct_multiphonon_cross_section_at_300_K_cm²": {"HSE06": "under 1e-24", "DD-r²SCAN": "under 1e-24", "HISS": "under 1e-24", "r²SCAN": "under 1e-24"}, "in_HSE06": {"coupling_eV_per_u½Å": 0.0009, "coupling_taken_at": "La_Hf–v_O(-1)", "Sommerfeld_factor_at_300_K": 18.0}}, "agreement_between_methods": {"the_level_lies": {"in the gap's upper half": "HSE06, DD-r²SCAN, HISS and r²SCAN"}, "the_lower_barrier_on_the_curves_is": {"the electron's": "HSE06, DD-r²SCAN, HISS and r²SCAN"}, "the_electron's_capture_is": {"not inverted": "HSE06, HISS and r²SCAN", "inverted": "DD-r²SCAN"}, "the_hole's_capture_is": {"inverted": "HSE06, DD-r²SCAN, HISS and r²SCAN"}, "range_of_λ_among_the_hybrids_as_percent_of_its_mean": 10}, "atoms_in_HSE06": {"orbital_that_takes_the_carrier": "By Löwdin's projections at x = 0.5 and one k-point, which can make like atoms differ, it has 25% on Zr3 (mostly d), 16% on La1 (mostly d), 11% on Hf1 (mostly d), 9% on Zr2 (mostly d) and 7% on Zr1 (mostly d), and 6% on the half of the atoms that is furthest from the defect.", "bonds_and_near_distances_that_change_most_Å_from_-1_to_-2": ["Hf1–La1 3.570 → 3.484", "Zr5–O12 2.251 → 2.167", "Zr2–O15 2.147 → 2.211", "Zr3–O14 2.153 → 2.215", "O13–Zr1 2.323 → 2.382", "O5–La1 2.462 → 2.510", "O11–La1 3.382 → 3.430", "Zr1–La1 3.602 → 3.562", "Zr1–Hf1 3.397 → 3.360"], "shortest_distances_between_a_vacancy's_neighbours_Å": ["Zr–Hf 3.40 → 3.36 (3.43 in the perfect crystal)", "Hf–La 3.57 → 3.48 (3.77 in the perfect crystal)", "Zr–La 3.60 → 3.56 (3.72 in the perfect crystal)"], "columns": "atom | place at x = 0, in Å from the defect's middle | move to x = 1, in Å | moments at x = 0 and 1, in μB | Bader charges likewise", "nearest_atoms": ["La1 | 0.36 -0.75 0.35 | -0.01 0.05 0.02 | 0.00 0.14 | 2.02 1.94", "Hf1 | -2.12 1.81 0.33 | 0.05 -0.01 0.02 | 0.00 0.12 | 2.39 2.31", "Zr1 | 0.15 1.78 -2.20 | -0.04 -0.04 -0.01 | 0.00 0.02 | 2.10 2.03", "O1 | -0.97 -2.06 1.72 | -0.01 0.00 0.00 | 0.00 0.00 | -1.37 -1.37", "O2 | 2.36 0.18 -0.47 | 0.00 0.00 0.00 | 0.00 0.00 | -1.37 -1.37", "O3 | 1.13 0.13 2.42 | -0.01 -0.05 0.06 | 0.00 0.01 | -1.35 -1.36", "O4 | -1.18 -2.06 -0.97 | 0.00 -0.02 0.02 | 0.00 0.01 | -1.38 -1.38", "O5 | 1.66 -2.38 -0.96 | 0.00 0.01 0.00 | 0.00 0.00 | -1.39 -1.39", "O6 | 1.82 -2.32 1.70 | 0.00 -0.02 0.00 | 0.00 0.00 | -1.37 -1.37", "O7 | -1.08 3.15 -0.93 | 0.02 -0.01 0.00 | 0.00 0.00 | -1.41 -1.42", "O8 | -1.48 0.67 2.02 | -0.06 0.01 0.05 | 0.00 0.03 | -1.40 -1.42", "O9 | -2.94 0.08 -0.36 | -0.04 0.00 0.04 | 0.00 0.01 | -1.40 -1.41", "O10 | -1.59 0.78 -2.93 | -0.01 0.00 -0.08 | 0.00 0.02 | -1.39 -1.39", "O11 | 1.02 0.05 -2.87 | 0.02 0.01 -0.03 | 0.00 0.01 | -1.38 -1.38", "O12 | -0.89 3.15 1.63 | -0.06 0.09 0.01 | 0.00 0.03 | -1.41 -1.43", "Zr2 | -2.44 -0.91 -2.18 | 0.04 0.06 0.07 | 0.00 0.10 | 2.70 2.63", "Zr3 | 0.18 1.80 2.92 | -0.01 0.00 -0.06 | 0.00 0.26 | 2.71 2.51", "Zr4 | -2.44 -0.95 2.89 | -0.01 -0.01 0.01 | 0.00 0.03 | 2.73 2.72", "O13 | 1.81 2.77 -3.49 | 0.01 0.01 -0.02 | 0.00 0.00 | -1.39 -1.39", "O14 | -0.38 0.77 4.72 | -0.01 0.00 0.01 | 0.00 0.00 | -1.38 -1.38", "Zr5 | -2.45 4.14 2.91 | -0.01 -0.01 -0.01 | 0.00 0.01 | 2.73 2.73", "O15 | -3.47 -2.30 -3.45 | 0.02 0.02 0.01 | 0.00 0.00 | -1.39 -1.40"]}, "curves_in_HSE06": {"columns": "x | Q in u½Å | the cell's energy in eV above its own minimum, of La_Hf–v_O(-1) | of La_Hf–v_O(-2). Brackets mark a point that the curve leaves out, as one charge's electrons are changing their state there or before it, and a dash one that wasn't obtained.", "points": ["-2.33 | -4.86 | 2.596 | –", "-1.70 | -3.56 | 1.398 | –", "-1.11 | -2.32 | 0.598 | –", "-0.53 | -1.12 | 0.139 | (0.705)", "0.00 | 0.00 | 0.000 | 0.400", "0.25 | 0.52 | 0.031 | 0.234", "0.50 | 1.05 | 0.123 | 0.107", "0.75 | 1.57 | 0.277 | 0.027", "1.00 | 2.09 | 0.493 | 0.000", "1.57 | 3.28 | 1.221 | 0.149", "2.13 | 4.46 | 2.271 | 0.610", "2.70 | 5.65 | 3.659 | 1.408", "3.29 | 6.88 | 5.456 | 2.607"]}, "host_crystal": {"primitive_cell_Å": ["0.0000 5.0511 0.0000", "-0.0077 0.0000 5.0781", "5.2654 0.0000 -0.0080"], "supercell_matrix": [[-2, 1, -1], [1, -2, -1], [-1, -2, 1]], "nearest_image_Å": 12.5, "means_over_directions_in_r²SCAN": {"optical_permittivity": 4.88, "static_permittivity": 23.6, "mean_longitudinal_optical_phonon_meV": 83}, "masses_of_one_band_and_valley_in_HSE06": {"electron": {"density_of_states": 1.8, "harmonic_mean": 1.8}, "hole": {"density_of_states": 2.5, "harmonic_mean": 1.7}}}, "run_times": ["HSE06 relaxation and search for lower electronic states in our DFT code, 3 runs (143 atoms): 31 to 39 s each on one H100.", "HSE06 in our DFT code: both charges' relaxations, the points of both curves, and the searches for lower electronic states (143 atoms): 251 s on one H100.", "HSE06 relaxation of the perfect supercell, and band edges in the primitive cell, in our DFT code (144 atoms): 24 s on one H200.", "HSE06 electron–phonon couplings with the band edges in our DFT code (143 atoms): 158 s on one H100.", "DD-r²SCAN in our DFT code: both charges' relaxations, the points of both curves, and the searches for lower electronic states (143 atoms): 264 s on one H100.", "DD-r²SCAN relaxation of the perfect supercell, and band edges in the primitive cell, in our DFT code (144 atoms): 24 s on one H200.", "HISS in our DFT code: both charges' relaxations, the points of both curves, and the searches for lower electronic states (143 atoms): 412 s on one H100.", "HISS relaxation of the perfect supercell, and band edges in the primitive cell, in our DFT code (144 atoms): 34 s on one H200.", "r²SCAN in our DFT code: both charges' relaxations, the points of both curves, and the searches for lower electronic states (143 atoms): 1,549 s on 32 vCPUs (Intel Xeon 6975P-C).", "r²SCAN relaxation of the perfect supercell, and band edges in the primitive cell, in our DFT code (144 atoms): 17 s on 32 vCPUs (AMD EPYC)."]}